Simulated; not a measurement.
{"formula": "Cu2CdSnSe2S2", "space_group": "C2", "property": "quasiparticle band gap", "method": {"name": "G₀W₀ from HSE06 with the DFT code's correction for the incomplete basis, without phonons or spin–orbit coupling, but for the values that name the coupling", "program": "The DFT code, with the basis correction from", "known_error": "In our tests on 40 compounds of Cu, G₀W₀ from HSE06 with the basis correction and the self-energy's diagonal alone missed 27 measured band gaps by 0.2 eV on average (by 5% in the median) and by 0.9 at worst, and was too wide in 20 and too narrow in 7. It lay from 0.15 eV above to 0.96 eV above the 13 measured optical gaps, which excitons can lower, and differed from them by 14% in the median. Spin–orbit coupling was included in 1 of those tests."}, "notes": ["For the gap with spin–orbit coupling, each band edge is moved as the coupling moves it in r²SCAN."], "values": {"band_gap_eV": 1.09, "gap_type": "direct", "valence_top_at": "Γ", "conduction_bottom_at": "Γ", "least_direct_gap_eV": 1.09, "numerical_error_eV": 0.25, "quasiparticle_weight_at_valence_top": 0.73, "quasiparticle_weight_at_conduction_bottom": 0.78, "gap_between_the_same_states_in_HSE06_eV": 0.86, "gap_between_the_same_states_with_bare_exchange_eV": 7.6, "band_gap_with_spin_orbit_eV": 1.09, "least_direct_gap_with_spin_orbit_eV": 1.09}, "structure": {"cell": {"a": 12.514, "b": 5.706, "c": 5.722, "beta": 116.73}, "sites": [["Cu", "4c", 0.2497, 0, 0.7203], ["Cd", "2a", 0, 0.992, 0], ["Sn", "2b", 0, 0.5105, 0.5], ["Se", "4c", 0.143, 0.2598, 0.8858], ["S", "4c", 0.1374, 0.7453, 0.3945]], "relaxed_in": "r²SCAN", "starting_structure": "a calculated one from the Open Quantum Materials Database"}, "ground_state": {"method": "r²SCAN", "program": "dft", "energy_above_hull_meV_per_atom": 16, "band_gap_eV": 0.12, "band_gap_with_spin_orbit_eV": 0.12, "magnetic_order": "none"}, "notes_on_the_results": {"notes": ["On 72 k-points, with the screening and the empty bands cut off at 100 eV, G₀W₀'s gap is an unconverged 0.68 eV between the final edge states. Extrapolating the mesh, from 32 and 72 points, changes that by +0.04 eV. The DFT code's own correction for the incomplete basis, taken from two further runs on that finer mesh, one without it and one with it and with the program's own choice of bands and screening cutoff, changes it by +0.37 eV. The numerical error is about ±0.25 eV, mostly from the basis. The basis's share of that error isn't measured for this crystal, but is taken as 40% of the correction, and at least 0.25 eV.", "The compact d levels of Cu converge very slowly with the basis in GW, so where they form a band edge, the gap rests on the DFT code's correction for that basis, and may be off by a few tenths of an eV.", "Spin–orbit coupling changes r²SCAN's gap by under 0.02 eV.", "With the coupling, r²SCAN's least direct gap is 0.12 eV. Its bands are taken not to be inverted, since the states on the gap's two sides don't exchange their weights on the elements.", "As is usual, this G₀W₀ takes only the self-energy's diagonal, and linearises the quasiparticle equation. The weights Z are from the runs without the basis correction.", "The DFT code gives the quasiparticle levels and their correction for the basis, and our own scripts extrapolate them in k-points and interpolate them onto a denser mesh of k-points."]}, "run_times": {"this_property": ["G₀W₀@HSE06 quasiparticle energies with their ground state (8 atoms, 32 k-points, 472 bands, 100 eV screening cutoff): 39 s on 16 vCPUs (AMD EPYC).", "G₀W₀@HSE06 quasiparticle energies with their ground state (8 atoms, 72 k-points, 472 bands, 100 eV screening cutoff): 1.7 min on 60 vCPUs (Intel Xeon).", "r²SCAN single point with band energies, 3 runs (8 atoms): from 13 s (128 k-points, bands at 2 k-points) to 16 s (128 k-points, bands at 32 k-points) on 4 vCPUs (AMD EPYC), summing to 42 s.", "G₀W₀@HSE06 quasiparticle energies without the basis correction, with their ground state (8 atoms, 72 k-points, 472 bands, 100 eV screening cutoff): 5.0 min on 4 vCPUs (Intel Xeon).", "G₀W₀@HSE06 quasiparticle energies with the basis correction, with their ground state (8 atoms, 72 k-points, 304 bands, 100 eV screening cutoff): 3.4 min on 4 vCPUs (Intel Xeon).", "r²SCAN+SOC single point with band energies, 2 runs (8 atoms, 75 k-points): 16 s (bands at 7 k-points) and 25 s (with a search for the band edges over many further k-points) on 16 vCPUs (AMD EPYC).", "Together these used 2.7 vCPU-hours."]}}